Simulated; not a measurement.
{"formula": "ZrSiO4", "space_group": "I4_1/a", "property": "point defect", "of": {"defect": "Nb on Zr's site"}, "method": {"name": "r²SCAN supercell at one k-point, searched from several starting structures in PBEsol, relaxed in VASP, given its energies by single points in our DFT code, corrected for its size, and set against HSE06's band edges", "program": "VASP 6.6.1 for the supercells' structures, with our DFT code for their energies, our DFT code for the band edges and the permittivity, our DFT code for the search for higher spins, and pydefect 0.10.1 for the correction", "known_error": "Twenty donors' levels were 0.15 eV from measured ones on average, but the seven deeper than 0.1 eV were 0.4 off and the worst 1.4; formation energies were 0.5 eV off for Schottky and Frenkel pairs, nearly all in halides, and a like calculation of neutral oxygen vacancies was 0.8 eV off. All those tests but the oxygen vacancies' had VASP's energies for the supercells, and not our DFT code's. For those energies the cells weren't relaxed again in our DFT code, which would usually change the energies only slightly. A capture's relaxation and emission peak are more sensitive to that."}, "notes": ["Charges from +1 to −1 were calculated, in a supercell of 96 atoms whose images lie 9.5 Å apart. There, at one mean-value k-point, away from Γ, VASP relaxed eight defect structures with PBEsol, and then, with r²SCAN, the best at each charge that the defect held. A relaxation stops, often at its first step in the second functional, once it is predicted to gain under 4 meV more in the first or 8 meV in the second, and that gain is counted. One that runs out of steps may have up to 50 meV left. The size correction (after Kumagai and Oba) uses a static permittivity of 13.6 to 15.6 by axis.", "Where Nb has a partly filled d or f shell, its levels are less sure, since r²SCAN misplaces such a shell.", "The remaining notes are on the crystal's structure and ground state.", "The measured crystal that matches it was made under high pressure, and may be only metastable at normal pressure.", "A real form can lie above another if it is made at high pressure or temperature. DFT can also misrank two forms, as r²SCAN puts rutile above anatase, and hcp Co above bcc.", "The gap in r²SCAN is typically 20 to 30% too narrow, by our tests."], "structure": {"origin_choice": 2, "cell": {"a": 4.739, "c": 10.534}, "sites": [["Zr", "4a", 0, 0.25, 0.125], ["Si", "4b", 0, 0.25, 0.625], ["O", "16f", 0.1569, 0.0087, 0.2977]], "relaxed_in": "r²SCAN", "starting_structure": "a measured one from the Crystallography Open Database"}, "values": {"host_band_gap_eV": 5.98, "stable_charges": [1, 0, -1], "transition_levels": [{"charges": "+1/0", "above_valence_band_eV": 3.47, "below_conduction_band_eV": 2.51}, {"charges": "0/-1", "above_valence_band_eV": 5.17, "below_conduction_band_eV": 0.8}], "formation_energy_with_fermi_level_at_valence_band_top_eV": {"+1": -2.79, "0": 0.68, "-1": 5.86}, "formation_energy_with_fermi_level_in_mid_gap_eV": 0.2, "growth_for_these_energies": {"favours_the_defect": "most", "chemical_potentials_from_elements_at_0_K_eV": {"Nb": -0.77, "Zr": -3.61}, "in_equilibrium_with": ["the phases into which the crystal would decompose, in its place", "solid SiO₂ from the Materials Project", "solid NbO₂ from the Materials Project"]}, "unpaired_electrons": {"+1": 0, "0": 1, "-1": 2}, "capture_of_a_carrier": {"charge_before": 0, "captures": "hole", "zero_phonon_line_eV": 3.47, "relaxation_energy_eV": 0.82, "mean_phonon_energy_meV": 82, "huang_rhys_factor": 10.0, "classical_barrier_to_nonradiative_capture_eV": 2.15, "emission_peak_if_radiative_eV": 2.65, "emission_width_at_300_K_eV": 0.64}}, "ground_state": {"method": "r²SCAN", "program": "our DFT code", "energy_above_hull_meV_per_atom": 69, "magnetic_order": "none"}, "notes_on_the_results": {"notes": ["Aligned by the mean electrostatic potential, HSE06's valence-band top lies 0.83 eV below r²SCAN's, and its conduction-band bottom 0.41 eV above r²SCAN's, whose gap is 4.74 eV with the supercell's settings. Unless it is said below, a deep level stays put while those edges move, so its depth changes by that edge's shift.", "The formation energies and levels are from single points in our DFT code with r²SCAN, at the same k-point, on the structures that VASP relaxed: the perfect cell's and the defect's at charges of +1, 0 and −1. The elements' energies are our DFT code's too, as the chemical potentials are. The structures, the spins, the orbitals that decide which states count and the relaxation that follows a capture are VASP's. So are r²SCAN's own gap and band edges above, and the energy by which the perfect crystal traps a carrier, which therefore compares only roughly with the energies here.", "At a charge of +1, it has 8 O at 2.07 to 2.23 Å, where Zr had 8 O at 2.15 to 2.27 Å. At a charge of 0, with one unpaired electron and 92% of the atoms' spin on one Nb, it has 8 O at 2.16 to 2.23 Å, where Zr had 8 O at 2.15 to 2.27 Å. At a charge of −1, with two unpaired electrons and 92% of the atoms' spin on one Nb, it has 8 O at 2.22 to 2.32 Å, where Zr had 8 O at 2.15 to 2.27 Å.", "These energies put the crystal 28 meV per atom above its competing phases of other formulas, which is within the functional's error, so it is taken as level with them, which narrows the chemical potentials' range or fixes them.", "Where a closed shell's last filled and first empty orbitals lay close in energy and were at least partly localised, our DFT code relaxed it in r²SCAN both without spin and as a triplet. For the charge of −1, where they lay 0.28 eV apart, the triplet was then relaxed in VASP too, and there it lies 0.50 eV lower than the closed shell, and so takes its place. No state with opposed spins and no net moment was sought.", "At a charge of 0 the defect can capture a hole from the valence-band top, which frees 3.47 eV. The atoms then move, by 1.2 amu^½ Å in mass-weighted distance, and give 0.82 eV to phonons, so the emission peaks at 2.65 eV. Of that relaxation, 0.33 eV is the correction for the cell's size, mostly for the ions' polarisation beyond it. The motion and its forces are only those within the cell. By the forces that set off that motion, the phonons' mean energy is 82 meV, and so the Huang–Rhys factor is 10. That makes the band 0.61 eV wide at half its height in the cold, and 0.64 eV at 300 K. The two states' parabolas cross 2.1 eV up, which is the classical barrier to capture without light. Any error in HSE06's gap passes into these energies. Stiff modes rule the phonons' mean energy, so the Huang–Rhys factor is a lower bound. The hole is taken from its band's edge, though by this method it first traps itself in this crystal, by 0.44 eV, which would lower the zero-phonon line by as much. In our tests in GaN, this method's emission peaks were 0.15 to 0.9 eV too low.", "O₂ is taken as no richer than at 1000 K and 1 bar, and all else is at 0 K. With the Fermi level less than 2.79 eV above the valence-band top, or less than 0.12 eV below the conduction-band bottom, its energy is below zero, so it would form until it had pushed the Fermi level back.", "By this method, the last electron at a charge of −1 is bound hardly more deeply, if at all, than one that traps itself in the perfect crystal, which gains 0.70 eV with its self-interaction avoided. So it may belong or pass to the host, and that charge may not be stable. Each charge's spin was chosen in PBEsol, unless a triplet was run as above, and at a k-point that splits degenerate levels, so a higher one may be the true one. Only the nearest neighbours are listed, so longer bonds may be left out. HSE06 often makes so wide a gap too narrow, by a few tenths of an eV or, in the widest, by over 2 eV, so levels may lie further from one edge or both than is given, and one just inside the true gap may be missed. The edges' error also passes into the formation energies of charged states, and of those with a shallow or localised carrier.", "The remaining notes are on the crystal's structure and ground state.", "The crystal lies 69 meV per atom above another structure of this formula, a measured one (COD 9005518) in space group I4_1/amd."]}, "run_times": {"this_property": ["Our DFT code, r²SCAN single point, 5 runs: from 5 s (12 atoms, 75 k-points) to 2.0 min (96 atoms, 1 k-point, spin-polarised, charged cell) on 4 vCPUs, summing to 4.2 min.", "Our DFT code, HSE06 single point with band energies (12 atoms, 4×4×4 k-mesh, bands at 2 k-points): 21 s on 16 vCPUs (AMD EPYC).", "Our DFT code, r²SCAN single point with band energies (12 atoms, 147 k-points, bands at 4 k-points): 6 s on 4 vCPUs (AMD EPYC).", "Our DFT code, r²SCAN DFPT Γ-point phonons, permittivity and Born charges with their ground state (12 atoms, 75 k-points, further k-points of its own for the field's response): 12 s on 16 vCPUs (AMD EPYC).", "pydefect, finite-size charge corrections, 12 runs: 2 to 3 s each on 4 vCPUs, summing to 31 s.", "Our DFT code, r²SCAN relaxation of a supercell's atoms, to compare its spins, 2 runs (96 atoms, 1 k-point): 73 s (2 steps) and 4.2 min (spin-polarised, 4 steps) on 4 vCPUs (Intel Xeon).", "Its runs, timed or not, include those on the perfect crystal, and any on an element, but not those behind its hull of competing phases."]}}